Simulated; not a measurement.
{"formula": "Cu2MgSiSeS3", "space_group": "Cm", "property": "second-order optical susceptibility", "method": {"name": "r²SCAN perturbation theory to third order, for the electrons at low frequency with the ions held", "program": "The DFT code for the response for the crystal's structure, with our own scripts for the figures over directions", "known_error": "In our tests on 17 crystals with gaps over 1.5 eV in r²SCAN, a main entry was typically 15% from the one measured with infrared light and at worst 3 times it, in NaNO₂, and small entries were far rougher."}, "notes": ["The response has local fields but no excitons, and keeps r²SCAN's own gap, which is about 1.9 eV on its k-mesh, though a mesh can miss the band edges.", "d is half of χ⁽²⁾, in Voigt's notation with x along a, y along b and z normal to both. Symmetry, and Kleinman's at low frequency, gives the entries that aren't listed, and all change sign in the inverted crystal.", "A powder's d is Kurtz and Perry's root mean square over orientations, which ignores phase matching. The largest d is a size, without its sign.", "Copper's filled 3d levels lie too high in r²SCAN, which often makes the gap far too narrow, so the electrons' response may be several times too large.", "A direction in square brackets is a lattice vector's.", "The remaining notes are on the crystal's structure and ground state.", "r²SCAN puts Cu's and Ag's filled d levels too high, so such a compound's gap is typically 0.6 to 1.1 eV too narrow, and can close."], "values": {"powder_d_pm_per_V": 2.73, "largest_d_with_pump_and_harmonic_polarised_alike_pm_per_V": 5.51, "light_polarised_for_that_d": "along [101]", "d_pm_per_V": {"d33": 3.77, "d31": 2.46, "d32": -2.13, "d13": 1.19, "d12": 0.59, "d11": 0.39}, "refractive_indices_for_light_polarised": {"along b": 2.473, "at θ = 80° from z and φ = 180° from x": 2.492, "at θ = 10° from z and φ = 0° from x": 2.583}, "miller_ratio_pm_per_V": 0.018}, "structure": {"cell": {"a": 7.73, "b": 7.718, "c": 6.441, "beta": 126.28}, "sites": [["Cu", "4b", 0, 0.236, 0], ["Mg", "2a", 0.4921, 0, 0.4727], ["Si", "2a", 0.9837, 0, 0.4826], ["Se", "2a", 0.3494, 0, 0.746], ["S", "2a", 0.8867, 0, 0.7336], ["S", "4b", 0.3639, 0.2769, 0.234]], "relaxed_in": "r²SCAN", "starting_structure": "a calculated one from the Open Quantum Materials Database"}, "ground_state": {"method": "r²SCAN", "program": "dft", "energy_above_hull_meV_per_atom": 15, "magnetic_order": "none"}, "notes_on_the_results": {"notes": ["Miller's ratio is the powder's d over the cube of the mean linear susceptibility. The run bounds its own numerical error at 0.07 pm/V in an entry of d, which leaves out the errors of the cutoff and the PAW data.", "The structure was relaxed with older ones."]}, "run_times": {"this_property": ["r²SCAN DFPT Raman tensors and χ⁽²⁾ with their ground state (8 atoms, 100 k-points, further k-points of its own for the field's response): 6.8 min on 16 vCPUs (Intel Xeon)."]}}